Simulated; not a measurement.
{"subject": "a clean grain boundary", "material": "Cu (fcc)", "boundary": "Σ55 (756)[11-2] symmetric tilt boundary", "method": "Plane-wave PAW DFT in our DFT code, at 0 K, without vibrations or spin–orbit coupling. The cell is a periodic bicrystal of 142 atoms, with two equivalent boundaries about 12 Å apart. r²SCAN relaxed its atoms (to 0.01 eV/Å, from a shaken start in place of the program's test for saddles) and its third vector, with the other two held at r²SCAN's bulk lattice. The boundary's energy is the bicrystal's excess over the perfect crystal, on the same k-points in the plane. The work of separation is the energy to part one boundary into two faces in the same repeat, so it has no plastic work and no larger reconstruction. The faces are as the cut leaves them, and may keep part of the boundary. r²SCAN relaxed the faces on a coarser mesh, and their energy is on the bicrystal's. The values in PBEsol and RPBE are single points on r²SCAN's structures, scaled evenly to each method's own bulk volume. The bicrystal's mesh has 52 k-points, a Gaussian smearing of 0.15 eV is extrapolated to none, and the smooth cutoff's middle is 450 eV in r²SCAN, 450 eV in PBEsol and 450 eV in RPBE. The search for lower electronic states was on for these energies.", "search": "Potentials only proposed the structures. 2,326 trials, many with annealing, varied the grains' slide and the boundary's number of atoms, in one coincidence cell alone. Most ran on the learned potential NEP89, and the learned potential PET-MAD ranked the best. The first two searches, which were independent, ended on the same energy. r²SCAN relaxed 3 candidates, and this is the lowest that ended soundly, or the simplest within 0.003 J/m² plus 0.7% of it. The cut is the weakest that the potential found among 116 flat and wavy ones.", "lab_check": "This sort missed its lab check, of clean boundaries in metals. The median of three of our higher-energy boundaries stood for a polycrystal. The energies were measured hot, and ours are at 0 K. Works of separation are unchecked.", "our_tests": "These are of samples from all our crystals. Of 62 boundaries searched again, about three times as long and from other seeds, 4 fell by 3 to 5% in energy and no other by over 1%. In 30, grains 1.7 times as thick changed the energy by 1.3% on average (at most 6.5%), and the excess volume by 0.03 Å (10% of its mean). Relaxing 13 again, with no symmetry and the program's own tolerances and test for saddles, left 12 within 0.5%, while one grain of the other transformed. On six, VASP's r²SCAN was within 3% of our DFT code's in the work of separation, and in the energy within 4%, or 0.003 J/m² for a twin of 0.02.", "geometry": {"relation": "The upper grain is the lower one turned by 180° about the boundary's normal.", "disorientation_deg": 57.6, "lower_grain's_directions": {"x": "[11-2]", "y": "[-8 10 1]"}, "r²SCAN_lattice_constants_A": [3.576, 3.576, 3.576], "in_series": ["symmetric tilt about [11-2], at 164.5° (the tilt angle, which is 0° on (1-10))"]}, "boundary_energy_J_m2": {"r²SCAN": 0.733, "PBEsol": 0.767, "RPBE": 0.598}, "work_of_separation_J_m2": {"r²SCAN": 2.69, "PBEsol": 2.82, "RPBE": 1.86}, "agreement": "The methods agree on the sign of the boundary's energy, and span 23% of r²SCAN's value. The methods agree on the sign of the work of separation, and span 36% of r²SCAN's value.", "r²SCAN_form": {"about": "A bond joins atoms within 3.05 Å. An atom is disturbed if its nearest shells, of twelve or more atoms, lie, as a root mean square, over a tenth of the shortest bond from their places in either grain. A hole's radius is the distance from its middle to the nearest nucleus. Counts are for one boundary.", "excess_volume_A3_per_A2": 0.2, "repeat_in_coincidence_cells": 1, "repeat's_area_A2": 67.0, "the_boundary's_plane_is": "a glide plane", "disturbed_atoms_per_nm2": 38.8, "net_bonds_missing_per_nm2": 11.9, "bonds_cut_in_separation_per_nm2": 47.7, "shortest_distances_A": {"bicrystal": {"Cu–Cu": 2.33}, "bulk": {"Cu–Cu": 2.53}}, "roomiest_hole's_radius_A": {"bicrystal": 2.1, "bulk": 1.79}}, "r²SCAN_sites": {"about": "The 12 most disturbed of the boundary's unlike sites, and then the bulk's.", "columns": ["element", "height_over_the_boundary_A", "in_each_repeat", "bonds", "shortest_bond_A", "mean_bond_A", "voronoi_volume_A3", "bader_charge_e"], "rows": [["Cu", 0.53, 2, 9, 2.33, 2.41, 11.4, -0.06], ["Cu", 1.6, 2, 12, 2.5, 2.62, 12.8, 0.04], ["Cu", 1.33, 2, 11, 2.38, 2.51, 11.7, -0.02], ["Cu", 1.57, 2, 12, 2.47, 2.55, 11.7, -0.01], ["Cu", 1.48, 2, 12, 2.4, 2.52, 11.3, -0.01], ["Cu", 2.05, 2, 11, 2.35, 2.54, 12.2, -0.01], ["Cu", 1.52, 2, 12, 2.48, 2.54, 11.6, 0.0], ["Cu", 1.04, 2, 11, 2.33, 2.55, 12.3, -0.01], ["Cu", 0.54, 2, 11, 2.44, 2.49, 11.6, 0.0], ["Cu", 2.36, 2, 11, 2.38, 2.51, 11.8, -0.01], ["Cu", 0.53, 2, 12, 2.49, 2.63, 13.0, 0.04], ["Cu", 0.54, 2, 12, 2.47, 2.53, 11.5, 0.01], ["Cu", "bulk", null, 12, 2.53, 2.53, 11.4, 0.0]]}, "r²SCAN_other_forms": [{"repeat_in_coincidence_cells": 1, "boundary_energy_J_m2": 0.749, "excess_volume_A3_per_A2": 0.19}, {"repeat_in_coincidence_cells": 1, "boundary_energy_J_m2": 0.765, "excess_volume_A3_per_A2": 0.22}], "r²SCAN_structure": {"about": "The relaxed bicrystal, in Cartesian Å. One boundary lies at z = 12.30, and the other at about 0.", "cell": [[4.379, 0.0, 0.0], [1.46, 15.31, 0.0], [0.0, 0.0, 24.599]], "atoms": ["Cu 3.01 12.00 0.53", "Cu 1.51 1.70 0.53", "Cu 3.70 0.53 0.54", "Cu 2.97 14.54 0.54", "Cu 5.17 13.31 0.56", "Cu 5.23 10.89 1.04", "Cu 2.96 9.59 1.33", "Cu 5.16 8.28 1.48", "Cu 2.95 7.00 1.52", "Cu 0.73 5.74 1.57", "Cu 2.91 4.44 1.60", "Cu 0.72 3.31 2.05", "Cu 2.99 2.04 2.36", "Cu 0.77 0.73 2.56", "Cu 4.40 14.80 2.62", "Cu 2.18 13.53 2.67", "Cu 4.36 12.33 2.83", "Cu 2.22 11.10 3.09", "Cu 4.44 9.84 3.29", "Cu 2.23 8.55 3.47", "Cu 4.38 7.28 3.58", "Cu 2.16 6.02 3.66", "Cu 4.33 4.80 3.84", "Cu 2.19 3.57 4.09", "Cu 4.43 2.32 4.35", "Cu 2.24 1.05 4.54", "Cu 1.46 15.08 4.67", "Cu 3.63 13.84 4.77", "Cu 1.44 12.59 4.93", "Cu 3.66 11.35 5.12", "Cu 1.49 10.10 5.32", "Cu 3.68 8.85 5.47", "Cu 1.45 7.58 5.61", "Cu 3.61 6.32 5.74", "Cu 1.42 5.07 5.91", "Cu 3.65 3.83 6.15", "Cu 1.50 2.59 6.38", "Cu 3.69 1.34 6.56", "Cu 1.46 0.08 6.69", "Cu 5.08 14.12 6.83", "Cu 2.89 12.87 6.98", "Cu 5.10 11.61 7.17", "Cu 2.94 10.37 7.37", "Cu 5.13 9.13 7.53", "Cu 2.91 7.88 7.63", "Cu 0.68 6.61 7.76", "Cu 2.87 5.34 7.95", "Cu 0.73 4.09 8.21", "Cu 2.97 2.86 8.46", "Cu 0.76 1.63 8.64", "Cu 2.92 0.37 8.72", "Cu 2.15 14.41 8.83", "Cu 4.32 13.12 9.01", "Cu 2.16 11.87 9.21", "Cu 4.40 10.64 9.47", "Cu 2.20 9.43 9.63", "Cu 4.36 8.16 9.68", "Cu 2.15 6.92 9.74", "Cu 4.31 5.61 9.94", "Cu 2.20 4.34 10.25", "Cu 4.39 3.21 10.70", "Cu 2.19 1.92 10.72", "Cu 4.35 0.65 10.78", "Cu 3.60 14.69 10.82", "Cu 1.42 13.37 10.97", "Cu 3.53 12.08 11.26", "Cu 3.59 9.65 11.74", "Cu 1.40 8.42 11.76", "Cu 3.59 7.13 11.76", "Cu 1.41 5.95 11.77", "Cu 1.36 10.97 11.77", "Cu 2.82 3.31 12.83", "Cu 4.33 13.61 12.83", "Cu 2.13 14.78 12.84", "Cu 2.86 0.77 12.84", "Cu 0.67 2.00 12.86", "Cu 0.61 4.42 13.34", "Cu 2.88 5.72 13.63", "Cu 0.68 7.03 13.78", "Cu 2.89 8.31 13.82", "Cu 5.11 9.57 13.87", "Cu 2.93 10.87 13.90", "Cu 5.12 12.00 14.35", "Cu 2.85 13.27 14.66", "Cu 5.07 14.58 14.86", "Cu 1.44 0.51 14.91", "Cu 3.66 1.78 14.97", "Cu 1.48 2.98 15.13", "Cu 3.62 4.21 15.39", "Cu 1.40 5.47 15.59", "Cu 3.61 6.76 15.77", "Cu 1.46 8.03 15.88", "Cu 3.68 9.29 15.96", "Cu 1.51 10.51 16.14", "Cu 3.65 11.74 16.39", "Cu 1.41 12.99 16.65", "Cu 3.60 14.26 16.84", "Cu 4.37 0.23 16.97", "Cu 2.21 1.47 17.07", "Cu 4.40 2.72 17.23", "Cu 2.18 3.96 17.42", "Cu 4.35 5.21 17.62", "Cu 2.16 6.46 17.77", "Cu 4.38 7.73 17.91", "Cu 2.23 8.99 18.04", "Cu 4.42 10.24 18.21", "Cu 2.19 11.48 18.45", "Cu 4.34 12.72 18.68", "Cu 2.15 13.97 18.86", "Cu 4.37 15.23 18.99", "Cu 0.76 1.19 19.13", "Cu 2.95 2.44 19.28", "Cu 0.74 3.70 19.47", "Cu 2.90 4.94 19.67", "Cu 0.71 6.18 19.83", "Cu 2.92 7.43 19.93", "Cu 5.15 8.70 20.06", "Cu 2.97 9.97 20.25", "Cu 5.11 11.22 20.51", "Cu 2.87 12.45 20.76", "Cu 5.08 13.68 20.93", "Cu 2.92 14.94 21.02", "Cu 3.69 0.90 21.13", "Cu 1.52 2.19 21.31", "Cu 3.68 3.44 21.51", "Cu 1.44 4.67 21.77", "Cu 3.64 5.88 21.93", "Cu 1.48 7.15 21.98", "Cu 3.68 8.39 22.03", "Cu 1.53 9.70 22.24", "Cu 3.64 10.97 22.55", "Cu 1.45 12.10 23.00", "Cu 3.65 13.39 23.02", "Cu 1.49 14.66 23.08", "Cu 2.24 0.62 23.12", "Cu 4.42 1.94 23.27", "Cu 2.31 3.23 23.56", "Cu 2.25 5.66 24.04", "Cu 4.43 6.89 24.06", "Cu 2.25 8.18 24.06", "Cu 4.43 9.36 24.07", "Cu 4.47 4.34 24.07"]}, "run_times": ["search for the boundary's low forms, on the learned potential NEP89 (in LAMMPS) and the learned potential PET-MAD, 2 runs: 675 to 1,483 s each on 16 vCPUs (AMD EPYC).", "r²SCAN relaxation of the bulk, in our DFT code (1 atoms): 13 s on 16 vCPUs (AMD EPYC).", "r²SCAN relaxation of one form of the boundary, with single points of it and of the perfect crystal, in our DFT code, 3 runs (140 to 144 atoms): 217 to 393 s each on 32 vCPUs (AMD EPYC).", "r²SCAN single points of the bicrystal and the perfect crystal, in our DFT code, 3 runs (140 to 144 atoms): 996 to 1,219 s each on 32 vCPUs (AMD EPYC, Intel Xeon).", "search for the weakest cut, on the learned potential PET-MAD (142 atoms): 253 s on 16 vCPUs (AMD EPYC).", "r²SCAN relaxation and single point of the cleaved cell, in our DFT code (142 atoms): 1,701 s on 32 vCPUs (Intel Xeon).", "PBEsol relaxation of the bulk, in our DFT code (1 atoms): 12 s on 16 vCPUs (AMD EPYC).", "PBEsol single points of the bicrystal and the perfect crystal, in our DFT code (142 atoms): 294 s on 32 vCPUs (AMD EPYC).", "PBEsol single point of the cleaved cell, in our DFT code (142 atoms): 734 s on 32 vCPUs (AMD EPYC).", "RPBE relaxation of the bulk, in our DFT code (1 atoms): 13 s on 16 vCPUs (AMD EPYC).", "RPBE single points of the bicrystal and the perfect crystal, in our DFT code (142 atoms): 395 s on 32 vCPUs (Intel Xeon).", "RPBE single point of the cleaved cell, in our DFT code (142 atoms): 414 s on 32 vCPUs (AMD EPYC)."]}